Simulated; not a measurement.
{"property": "core-level binding energies and their shifts (XPS)", "surface": "bare AlN(10-10)", "species": "SiMe3Cl (chlorotrimethylsilane), adsorbed whole. Its Cl is bonded to 1 Al of the surface.", "structure_from": "r²SCAN+rVV10 in our DFT code relaxed it, after a search with a learned potential. It's the lowest structure found in which the adsorbate stays whole, but the search also met a lower product of a reaction. In that functional it lies at -1.05 eV from the clean slab and the free adsorbate.", "series": ["Core levels after adsorption of trimethylsilyl compounds, Me3SiX, on bare AlN(10-10), changing the group X", "Core levels after adsorption of the methylchlorosilanes on bare AlN(10-10), changing the number of Cl", "Core levels after adsorption of SiMe3Cl on the bare nonpolar faces of hexagonal semiconductors, changing the compound", "Core levels after adsorption of SiMe3Cl on AlN(10-10), changing how the surface is ended"], "slab": "The slab was cut from the bulk crystal, with 4 bilayers and a bare, relaxed back. The lowest 2 are held. Here its cell has 48 Al, 48 N, Si, 3 C, 9 H and Cl in all, on 0.93 nm², which makes 1.08 of the added species per nm².", "definition": "A binding energy is the energy that takes one electron out of that atom's core shell, with the other electrons relaxed and the nuclei held, as in the main line of an X-ray photoelectron spectrum (XPS). It counts from the clean face's vacuum level, with the substrate's own lines held where they are on the clean face, as spectra are aligned in practice. A measured spectrum counts from the sample's Fermi level, and so lies several eV lower, so it's the distances between the lines here, the substrate's included, that compare with one. A shift is this line less the other, so that a positive one is a higher binding energy. Its initial-state part is the change in the depth of the shell's Kohn–Sham level without a hole, and its final-state part is the rest, which is negative where the hole is better screened. Satellites, multiplets and vibrations are left out.", "method": "Plane-wave PAW DFT in VASP 6.6.1, in r²SCAN, HSE06 and PBEsol, all on that one structure, with a cutoff of 450 eV, real-space projectors, Gaussian smearing of 0.05 eV, the Γ point, and the Coulomb kernel cut off across the vacuum. The PAW files are Al_GW, N_GW, Si_GW, C, H and Cl_GW. Each energy is the difference of two self-consistent total energies, with and without the hole (ΔSCF). The hole is spherical and has no spin, and the rest of the core is frozen. The runs have no spin. The electron leaves the slab. Our own classical correction turns the thin slab, with a hole in every cell, into a thick solid with one hole. It treats the hole as a charge in a layered dielectric (after Komsa and Pasquarello, Phys. Rev. Lett. 110, 095505, 2013), whose permittivity is the slab's own answer to a field in r²SCAN. With a hole the bands' fillings are held, with few or no empty bands, so VASP's warnings of too few bands and of their order are expected. The energy is minimised until a step gains under 3 meV, or for at most 16 steps (twice, if those still gain over 30), in PBEsol from the ground state's orbitals, and then in each other functional from the last one's. That aims at the state which grows out of the ground state, though where the hole pulls an empty level down, electrons can drift into it. Charges are Bader's, from critic2, and count the hole's own. They're only a rough guide to a shift, since a hole makes its atom's basin swell, and the border between two atoms of one element moves easily. So a species' gain of Bader electrons overstates what the hole draws from the slab, most of all where its atom is bonded to the surface. A bond here is a distance within about 0.4 Å of the sum of two covalent radii.", "scale": "The calculation gives only differences, so each functional is made to match one measured line of each element, which no shift depends on: Si 2p3/2 at 107.1 eV in SiH4 gas (our estimate from the 107.3 eV that Ozaki et al., 2016 give for Si 2p, which we take for the doublet's centre); Cl 2p3/2 at 207.39 eV in HCl gas (as given by Beach, 1985); C 1s at 290.84 eV in CH4 gas (as given by Wang and Chong, 2025); Al 2p3/2 at 72.7 eV from the Fermi level in aluminium (as given by Preobrajenski et al., 2021), with HSE06 made to match r²SCAN on AlCl3 gas instead; N 1s at 405.52 eV in NH3 gas (as given by Jana and Herbert, 2023). ", "known_errors": "Our lab check was on OH, water and small molecules on oxides, half of them on TiO₂. r²SCAN missed 14 measured shifts between two lines of one element in one sample by 0.30 eV on average, or 11% of their mean size (HSE06 by 0.31 eV and PBEsol by 0.29 eV), and by 1.1 at most, and had the right sign in 14 of the 14 of 0.2 eV or more. It missed 4 distances between lines of unlike elements by 0.34 eV on average, or 0.16% (HSE06 by 0.26 eV and PBEsol by 0.53 eV), and by 0.5 at most. That met our own marks. It had no case like this one, with such a species on this sort of substrate, so these values' errors may be larger. The scale of Al is set in a metallic crystal, and carries over to other materials less well. On such scales r²SCAN's binding energies of gases were off from measurements by -0.1 to +0.1 eV for Sn, -1.2 to -0.3 eV for Ti, -1.1 to -0.3 eV for Cr, +0.3 to +0.4 eV for Fe and +0.2 to +0.9 eV for Co (at most 0.3%), and no other element was tested. A distance between such a line and another element's has that error too, and shifts between like compounds should be surer. On the molecules by which we chose the PAW files, r²SCAN's shifts differed on average from those of all-electron PySCF, whose whole core relaxes, by 0.18 eV for Si (7%; 6 molecules; 0.11 eV in the final-state part alone), 0.09 eV for Cl (3%; 7 molecules; 0.03 eV in the final-state part alone), 0.05 eV for C (1%; 10 molecules; 0.03 eV in the final-state part alone), 0.15 eV for Al (6%; 6 molecules; 0.09 eV in the final-state part alone) and 0.04 eV for N (1%; 8 molecules; 0.02 eV in the final-state part alone). In tests on a few insulators and semiconductors, a line moved by 0.03 eV on average and 0.16 at most with the holes twice as far apart, at the same coverage (21 holes, in PBEsol); by 0.03 eV on average and 0.10 at most with a thicker slab (9 holes, in PBEsol); by 0.01 eV on average and 0.08 at most with a finer k-mesh (15 holes, in PBEsol); by 0.03 eV on average and 0.13 at most with a cutoff of 600 eV and exact projectors (9 holes, in r²SCAN). Between our thin slabs of one compound, the distance of the substrate's own lines from each other varies by up to about 0.4 eV (0.7 in SrTiO₃). No shift of a surface species from a free molecule was checked against measurements, and such a one also has the error of the face's vacuum level. The lines are for this coverage, and include the field of the species in the other cells. In three PBEsol tests outside metals, a quarter of the coverage moved a line by 0.14 to 0.37 eV, or 14 to 27% of the species' change to the vacuum level. A line also depends on its structure: bonds 0.02 Å shorter moved one molecule's Hf 4f by 0.22 eV.", "substrate": {"about": "Its own lines are of a hole on one atom near the clean slab's middle, which is only 4 Å under its outermost atoms, moved by their initial-state shifts to the mean of that element's atoms there.", "binding_energy_eV": {"Al 2p3/2": {"r²SCAN": 77.53, "HSE06": 77.4, "PBEsol": 77.48}, "N 1s": {"r²SCAN": 401.11, "HSE06": 401.12, "PBEsol": 401.35}}, "electronic_permittivity_in_the_slab's_middle_in_r²SCAN": 4.4, "change_of_the_vacuum_level_from_the_clean_face's_in_r²SCAN_eV": -1.13}, "lines": [{"line": "Si 2p3/2", "atom": "Si1", "which_is": "Si in SiMe3Cl, bonded to 3 C and Cl", "atoms_like_it_with_itself": 1, "bond_lengths_ang": {"C": [1.85, 1.85, 1.86], "Cl": [2.17]}, "height_over_the_clean_face's_outermost_heavy_atom_ang": 3.5, "binding_energy_eV": {"r²SCAN": 106.87, "HSE06": 106.95, "PBEsol": 106.76}, "shifts": [{"from": "free SiMe3Cl's Si bonded to 3 C and Cl", "eV": {"r²SCAN": -0.04, "HSE06": 0.0, "PBEsol": -0.14}, "initial-state_part_in_r²SCAN_eV": 1.12, "final-state_part_in_r²SCAN_eV": -1.16}], "in_r²SCAN": {"bader_charge_without_and_with_the_hole_e": [2.79, 1.81], "species'_gain_of_bader_electrons_with_the_hole": 0.17, "correction_for_the_hole's_images_already_included_eV": 4.1}}, {"line": "Cl 2p3/2", "atom": "Cl2", "which_is": "Cl in SiMe3Cl, bonded to Si, and to Al of the surface", "atoms_like_it_with_itself": 1, "bond_lengths_ang": {"Si": [2.17], "surface Al": [2.43]}, "height_over_the_clean_face's_outermost_heavy_atom_ang": 2.2, "binding_energy_eV": {"r²SCAN": 205.72, "HSE06": 205.68, "PBEsol": 205.62}, "shifts": [{"from": "free SiMe3Cl's Cl bonded to Si", "eV": {"r²SCAN": 0.39, "HSE06": 0.38, "PBEsol": 0.3}, "initial-state_part_in_r²SCAN_eV": 1.89, "final-state_part_in_r²SCAN_eV": -1.5}], "in_r²SCAN": {"bader_charge_without_and_with_the_hole_e": [-0.82, -0.08], "species'_gain_of_bader_electrons_with_the_hole": 0.13, "correction_for_the_hole's_images_already_included_eV": 3.91}}, {"line": "C 1s", "atom": "C3", "which_is": "C in SiMe3Cl, bonded to 3 H and Si", "atoms_like_it_with_itself": 3, "bond_lengths_ang": {"H": [1.09, 1.09, 1.09], "Si": [1.85]}, "height_over_the_clean_face's_outermost_heavy_atom_ang": 3.2, "binding_energy_eV": {"r²SCAN": 289.71, "HSE06": 289.74, "PBEsol": 289.69}, "shifts": [{"from": "free SiMe3Cl's C bonded to 3 H and Si", "eV": {"r²SCAN": -0.44, "HSE06": -0.43, "PBEsol": -0.51}, "initial-state_part_in_r²SCAN_eV": 0.71, "final-state_part_in_r²SCAN_eV": -1.15}], "in_r²SCAN": {"bader_charge_without_and_with_the_hole_e": [-0.81, -1.46], "species'_gain_of_bader_electrons_with_the_hole": 0.1, "range_of_the_like_atoms'_initial-state_shifts_from_this_one_eV": [0.0, 0.34], "correction_for_the_hole's_images_already_included_eV": 4.08}}, {"line": "Al 2p3/2", "atom": "Al4", "which_is": "surface Al bonded to 3 N, and to Cl of the species", "atoms_like_it_with_itself": 1, "bond_lengths_ang": {"N": [1.79, 1.86, 1.86], "species Cl": [2.43]}, "height_over_the_clean_face's_outermost_heavy_atom_ang": -0.1, "binding_energy_eV": {"r²SCAN": 78.23, "HSE06": 78.15, "PBEsol": 78.12}, "shifts": [{"from": "the substrate's own line", "eV": {"r²SCAN": 0.7, "HSE06": 0.75, "PBEsol": 0.64}, "initial-state_part_in_r²SCAN_eV": 0.6, "final-state_part_in_r²SCAN_eV": 0.1}], "in_r²SCAN": {"bader_charge_without_and_with_the_hole_e": [2.38, 2.61], "correction_for_the_hole's_images_already_included_eV": 3.52}}], "agreement_of_the_functionals": {"shifts_whose_sign_they_agree_on": 3, "shifts_whose_sign_they_disagree_on": 0, "other_shifts_within_0.1_eV_of_zero_in_one_or_more": 1, "their_mean_span": "0.10 eV, or 27% of the shifts' mean size"}, "clean_face's_top_atoms'_binding_energies_in_r²SCAN_eV": ["Al bonded to 3 N, 0.2 Å deep: 78.31", "Al bonded to 4 N, 0.8 Å deep: 77.14"], "structure": {"about": "In Å, with z along the outward normal. The atoms with lines are numbered, and the rest of the species and the slab's nearest atoms follow.", "cell_ang": [[10.556, 0.0, 0.0], [-4.685, 8.773, 0.0], [0.0, 0.0, 25.0]], "atoms": ["Si1 0.00 0.00 0.00", "Cl2 0.84 -1.50 -1.32", "C3 -1.82 0.05 -0.30", "Al4 0.46 -0.79 -3.61", "H -2.26 0.88 0.27", "H -2.06 0.19 -1.36", "H -2.30 -0.87 0.03", "C 0.91 1.58 -0.30", "H 0.43 2.38 0.28", "H 1.95 1.51 0.02", "H 0.89 1.85 -1.36", "C 0.41 -0.73 1.66", "H 1.49 -0.84 1.79", "H 0.04 -0.07 2.45", "H -0.06 -1.71 1.79", "N -0.38 0.78 -3.54", "N -0.56 -2.15 -4.38", "N 2.15 -0.70 -4.38", "N -3.10 -0.69 -3.54", "N 2.36 2.22 -3.54", "Al -2.00 0.55 -4.33", "Al 0.71 2.00 -4.33", "Al -0.85 -1.61 -6.21", "Al 1.86 -0.16 -6.21", "Al 3.18 0.68 -3.76", "Al -2.28 -2.24 -3.77", "Al 0.32 -3.83 -4.31", "Al 3.06 -2.37 -4.31", "N 1.98 -3.63 -3.55", "N -1.75 0.05 -6.19", "N 0.99 1.52 -6.19", "N 0.79 -1.41 -7.09"]}, "run_times": ["the ground state of a slab in VASP, in PBEsol and then r²SCAN and then HSE06, with its answer to a field (110 atoms): 625 s on 16 vCPUs (AMD EPYC).", "a core hole of a slab in VASP, in PBEsol and then r²SCAN and then HSE06, 4 runs (110 atoms): 343 to 510 s each on 16 vCPUs (AMD EPYC)."]}